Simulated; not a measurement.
{"material": "amorphous Ge₂₃Se₆₈Te₉", "nominal_atomic_percent": {"Ge": 23.0, "Se": 68.0, "Te": 9.0}, "how_its_cells_were_made": "A learned potential (a NEP) cooled 6 melts of about 100 atoms (starting temperature 1200 K) at 0.7 K/ps, under 0.3 GPa, and another, PET-MAD, annealed them. VASP, in r²SCAN+rVV10 without spin, then relaxed each glass's atoms and volume at 0 K. The melts were cooled under a load, which was chosen to bring six trial glasses near their measured densities. So fast a quench leaves more disorder than a real glass has, and the composition may really crystallise or unmix.", "cell": "Number 1 of 6. One cell's values scatter about the glass's.", "atoms_in_the_cell": {"Ge": 23, "Se": 68, "Te": 9}, "structure": {"method": "A learned potential's quench, last relaxed in r²SCAN+rVV10 by our DFT code.", "cubic_cell_side_angstrom": 14.701, "positions_angstrom": {"Ge": [[14.54, 5.61, 11.65], [0.62, 9.65, 6.14], [14.29, 8.71, 13.68], [6.92, 9.51, 10.27], [0.49, 12.45, 7.47], [9.55, 11.67, 9.36], [1.64, 7.03, 4.91], [11.47, 4.18, 2.31], [8.01, 1.13, 14.08], [7.1, 4.05, 12.09], [12.32, 3.34, 10.04], [5.28, 14.19, 0.65], [13.49, 2.34, 4.56], [1.73, 13.89, 0.48], [1.25, 3.45, 9.49], [5.39, 5.58, 14.11], [9.14, 4.84, 8.82], [3.18, 6.45, 2.0], [9.25, 8.61, 2.95], [9.14, 7.18, 6.01], [9.63, 13.39, 6.45], [0.16, 13.17, 12.65], [3.36, 13.37, 3.56]], "Se": [[1.13, 10.31, 8.38], [2.11, 12.13, 13.59], [5.11, 10.21, 11.7], [12.16, 5.29, 11.41], [7.43, 9.68, 3.96], [1.17, 13.17, 2.67], [13.9, 3.49, 8.29], [14.63, 0.3, 14.16], [4.92, 12.33, 2.08], [6.72, 1.22, 1.36], [7.38, 13.63, 5.76], [10.22, 11.12, 6.03], [10.6, 0.24, 4.93], [7.07, 1.71, 11.89], [13.34, 3.33, 1.1], [2.5, 9.23, 4.75], [12.89, 1.51, 11.44], [5.0, 5.12, 11.81], [11.17, 10.47, 8.08], [10.86, 7.99, 4.59], [9.99, 13.93, 8.73], [11.01, 6.2, 1.13], [0.9, 3.49, 11.82], [12.77, 12.05, 12.67], [14.1, 11.6, 5.52], [12.16, 4.32, 4.59], [7.26, 11.39, 8.85], [2.41, 13.78, 6.94], [1.06, 13.7, 10.51], [9.67, 2.67, 2.21], [5.98, 13.25, 13.27], [3.42, 8.49, 0.79], [10.31, 6.76, 8.05], [8.74, 5.47, 11.07], [10.14, 2.06, 14.58], [0.36, 9.97, 0.82], [8.4, 5.1, 5.13], [7.49, 4.48, 14.38], [7.24, 8.63, 6.14], [3.54, 4.62, 0.53], [0.97, 2.89, 5.4], [9.96, 10.05, 1.19], [2.49, 5.36, 8.9], [12.74, 0.55, 5.94], [2.46, 1.46, 9.06], [11.97, 8.53, 13.12], [6.29, 7.63, 8.96], [3.5, 8.68, 10.91], [4.09, 0.88, 4.11], [10.35, 2.78, 8.81], [4.03, 2.42, 7.58], [0.7, 6.76, 9.73], [0.51, 6.52, 13.74], [4.74, 6.64, 3.83], [5.97, 1.4, 8.56], [9.71, 11.12, 11.67], [14.37, 7.46, 6.17], [0.98, 6.13, 2.81], [3.56, 12.2, 5.64], [8.77, 6.61, 1.74], [3.39, 0.81, 0.22], [13.92, 13.72, 9.03], [3.48, 5.69, 5.6], [13.42, 1.38, 2.4], [8.3, 13.49, 13.66], [8.98, 8.91, 11.34], [11.54, 13.78, 13.74], [0.22, 9.98, 11.74]], "Te": [[12.95, 8.69, 10.73], [7.37, 1.42, 6.45], [7.07, 4.62, 7.22], [4.0, 8.78, 8.44], [2.36, 2.5, 3.3], [10.55, 0.48, 11.85], [5.88, 7.91, 0.47], [13.48, 9.29, 2.69], [11.72, 11.36, 2.46]]}}, "density": {"method": "The volume that VASP's r²SCAN+rVV10 gave after the learned potential's quench.", "known_error": "It was about 4% under the measured density in 32 chalcogenide glasses and films.", "g_per_cm3": 4.28}, "thermal_conductivity": {"method": "Calculated by the harmonic theory of Allen and Feldman, in r²SCAN+rVV10 without spin, by our plane-wave PAW DFT code. That relaxed the cell's atoms again at its volume, to 0.003 eV/Å, and found its force constants by perturbation theory, at 300 eV and Γ. They were interpolated to 4×4×4 wavevectors, with the long-ranged forces of the Born charges. A mode's diffusivity sums its couplings to the others by the heat flux, and we gave that sum's delta function a Gaussian's standard deviation of 0.37 meV, which is four spacings of the lower half of the modes. The modes have Bose–Einstein statistics, and the structure is frozen at every temperature. Anharmonicity, the long free paths of sound waves, any electrons' heat and a film's interfaces are left out.", "known_error": "It usually reads low, and it failed its check on changes. For about 35 chalcogenide glasses and films at room temperature, it gave a median of about 0.75 of the measured value, and 0.6 to 1.15 for eight in ten. Most bulk selenides read about 0.7, as did Ge₂Sb₂Te₅, the best-measured film, while one laboratory's films and two Te-rich glasses mostly read high. It followed the changes among bulk Ge–Ga–Se glasses, but among like tellurides it did worse than assuming none. Other temperatures are unchecked, and many such glasses soften or crystallise below 600 K.", "at_300_k_w_per_m_k": 0.128, "along_x_y_and_z_at_300_k_w_per_m_k": [0.133, 0.119, 0.132], "by_temperature_w_per_m_k": {"100 K": 0.115, "150 K": 0.122, "200 K": 0.125, "250 K": 0.127, "300 K": 0.128, "400 K": 0.129, "500 K": 0.129, "600 K": 0.13}}, "dielectric_response": {"method": "Perturbation theory in r²SCAN+rVV10 by our DFT code, on one shifted k-point, with the ions' part from the harmonic modes at Γ. One soft mode can dominate that part in a cell.", "known_error": "These weren't checked against measurements, and defect levels in a quenched cell's gap can inflate them. In 99 chalcogenide cells the electronic constant was a median 6% above that of a method in VASP, and the static one 9%.", "electronic_dielectric_constant": 6.66, "static_dielectric_constant": 8.94, "mean_born_charges_e": {"Ge": 2.37, "Se": -0.87, "Te": 0.51}}, "run_times": ["r²SCAN+rVV10 relaxation, perturbation theory with a field and Allen–Feldman sums in our DFT code (100 atoms): 1,147 s on 16 vCPUs (AMD EPYC)."]}